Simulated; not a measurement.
{"formula": "(BIBr2)(BI3)", "space_group": "Pm", "property": "band gap", "method": {"name": "HSE06, without phonons or spin–orbit coupling, but for the values that name the coupling", "program": "dft", "known_error": ""}, "notes": ["HSE06's band edges were sought on its k-mesh, at points where the ground state's bands lie at or near their edges, and where its own levels pointed to a narrower gap. So a place that symmetry doesn't fix is usually taken from those bands, and is only rough.", "The change that spin–orbit coupling makes to the gap is from HSE06 made self-consistent with it.", "Coordinates of k are in the reciprocal axes of the conventional cell."], "values": {"band_gap_eV": 3.52, "gap_type": "indirect", "valence_top_at": "near k = (0.65, 0, −0.32)", "conduction_bottom_at": "near k = (0, 0.33, 0)", "least_direct_gap_eV": 3.74, "least_direct_gap_at": "zone-boundary point k = (0, 0.5, 0)", "band_gap_with_spin_orbit_eV": 3.39, "least_direct_gap_with_spin_orbit_eV": 3.45}, "structure": {"cell": {"a": 6.841, "b": 7.053, "c": 6.881, "beta": 119.87}, "sites": [["B", "1a", 0, 0, 0], ["B", "1b", 0.3349, 0.5, 0.6722], ["I", "1a", -0.0156, 0, 0.685], ["I", "1a", 0.317, 0, 0.299], ["I", "1a", 0.6979, 0, 0.0149], ["I", "1b", 0.0155, 0.5, 0.3755], ["Br", "1b", 0.3524, 0.5, 0.9573], ["Br", "1b", 0.6031, 0.5, 0.6534]], "relaxed_in": "r²SCAN+rVV10", "starting_structure": "a calculated one from the Open Quantum Materials Database"}, "ground_state": {"method": "r²SCAN+rVV10", "program": "dft", "energy_above_hull_meV_per_atom": 8, "band_gap_eV": 2.85, "band_gap_with_spin_orbit_eV": 2.74, "magnetic_order": "none"}, "run_times": {"this_property": ["HSE06 single point with band energies, 2 runs (8 atoms): 20 s (32 k-points, bands at 7 k-points) and 29 s (20 k-points, bands at 3 k-points) on 16 vCPUs (Intel Xeon).", "HSE06+SOC single point with band energies (8 atoms, 20 k-points, bands at 3 k-points): 2.5 min on 16 vCPUs (Intel Xeon).", "Together these used 53 vCPU-minutes."]}}